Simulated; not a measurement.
{"formula": "La2RhTe", "space_group": "P2_1/m", "property": "relaxed structure and formation energy", "method": {"name": "r²SCAN+rVV10", "program": "dft"}, "notes": ["A learned potential took the relaxation's first steps, and DFT finished it. No distortion of lower symmetry was looked for, except any that an order of spins or orbitals brings, so the crystal may be unstable against one.", "The values with spin–orbit coupling rest on a further run, with no atom moved. All the others leave it out.", "The hull is built from a list of measured and predicted phases of these elements, in the same method. Most of those were relaxed by a learned potential and then loosely by DFT, which in a few left the potential's cell as it was.", "In our tests the cohesive energies of 22 transition metals missed by 0.4 eV per atom on average, and a compound carries its elements' errors in proportion.", "The states at the Fermi level are averaged over about 0.1 eV.", "A label such as La1 counts that element's sites, in the structure's order.", "The formation energy is relative to double hcp La, fcc Rh and trigonal Te.", "Our list of phases has no other structure of this formula, so none was compared."], "structure": {"cell": {"a": 6.271, "b": 4.296, "c": 8.747, "beta": 96.48}, "sites": [["La", "2e", 0.21, 0.25, 0.1249], ["La", "2e", 0.2849, 0.25, 0.7046], ["Rh", "2e", 0.6893, 0.25, 0.0729], ["Te", "2e", 0.7662, 0.25, 0.5889]], "relaxed_in": "r²SCAN+rVV10", "before_relaxation": {"source": "a calculated one from the Alexandria database", "space_group": "P2_1/m", "cell": {"a": 6.274, "b": 4.329, "c": 8.802, "beta": 96.76}, "sites": [["La", "2e", 0.2067, 0.25, 0.128], ["La", "2e", 0.2864, 0.25, 0.7051], ["Rh", "2e", 0.6888, 0.25, 0.0717], ["Te", "2e", 0.7665, 0.25, 0.5868]]}}, "values": {"formation_energy_eV_per_atom": -1.248, "energy_above_hull_meV_per_atom": 61, "cohesive_energy_eV_per_atom": 5.44, "band_gap_eV": 0.0, "states_at_fermi_level_per_eV_per_atom": 0.47, "unenhanced_sommerfeld_coefficient_mJ_per_K2_per_mol_of_atoms": 1.1, "density_g_per_cm3": 7.21, "volume_Å3_per_atom": 29.27, "magnetic_order": "none", "formation_energy_with_spin_orbit_eV_per_atom": -1.245, "band_gap_with_spin_orbit_eV": 0.0, "states_at_fermi_level_with_spin_orbit_per_eV_per_atom": 0.47, "dimensions_of_bonding": 3, "is_polar": false, "nearest_neighbours_Å": {"La–Rh": 2.87, "La–Te": 3.29}, "neighbours": {"La1": "4 Rh (2 at 2.87, 1 at 3.09 and 1 at 3.25 Å), 2 Te at 3.29 Å and 5 La (1 at 3.76, 2 at 3.88 and 2 at 3.98 Å)", "La2": "2 Rh at 2.89 Å (96° apart), 4 Te (1 at 3.29, 1 at 3.30 and 2 at 3.33 Å) and 3 La (1 at 3.76 and 2 at 3.98 Å) [1 more Rh at 3.87 Å]", "Rh": "6 La at 2.87 to 3.25 Å and 2 Rh at 3.35 Å", "Te": "6 La (3 at 3.29, 1 at 3.30 and 2 at 3.33 Å) [TeLa₆ octahedron, angles 74 to 104°]"}, "lowest_mixture_of_other_formulas": [{"formula": "LaRh", "space_group": "P6_3/mmc", "share_of_atoms": 0.5, "formation_energy_eV_per_atom": -0.777, "structure_is_from": "Alexandria"}, {"formula": "LaTe", "space_group": "Fm-3m", "share_of_atoms": 0.5, "formation_energy_eV_per_atom": -1.842, "structure_is_from": "the Materials Project"}], "energy_above_that_mixture_meV_per_atom": 61}, "notes_on_the_results": {"notes": ["Through its 2 Te, La1 shares an edge with 1 La, and corners with 8 La (La–Te–La 74 to 177°). Through its 4 Te, La2 shares edges with 5 La, and corners with 10 La (La–Te–La 74 to 177°). That count leaves out Rh.", "No lower state came from starting with parallel spins."], "on_the_method": {"known_error": "On compounds with a large volume per atom in our tests, it missed measured formation enthalpies by 0.06 eV per atom and volumes by 1.7% on average. Its competing phases and elements may have used any of our builds. Put on one zero, their energies agreed within 0.13 meV per atom in nine of ten, but about one magnetic run in fifty ended in another state."}}, "run_times": {"relaxation_and_ground_state": ["The learned potential PET-MAD, first guess at the structure, which DFT may not use (8 atoms): 12 s on 4 vCPUs (AMD EPYC).", "r²SCAN+rVV10 single point, 2 runs (8 atoms): 20 s (140 k-points, light settings) and 25 s (36 k-points, spin-polarised) on 4 vCPUs (Intel Xeon).", "r²SCAN+rVV10 single point, 3 runs (8 atoms): from 7 s (140 k-points, spin-polarised, light settings) to 13 s (384 k-points) on 16 vCPUs (AMD EPYC), summing to 29 s.", "r²SCAN+rVV10 relaxation (8 atoms, 180 k-points, 6 steps): 13 s on 16 vCPUs (AMD EPYC).", "r²SCAN+rVV10 single point with band energies (8 atoms, 200 k-points, bands at 274 k-points): 15 s on 16 vCPUs (AMD EPYC).", "r²SCAN+rVV10 single point with density of states (8 atoms, 80 k-points, 640-point k-mesh for the density of states): 9 s on 16 vCPUs (AMD EPYC).", "r²SCAN+rVV10+SOC single point with density of states (8 atoms, 80 k-points, 640-point k-mesh for the density of states): 39 s on 16 vCPUs (AMD EPYC).", "Together these used 32 vCPU-minutes."]}}